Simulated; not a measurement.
{"material": "amorphous B₅₃Ca₂₀Si₁₈Al₉ oxide", "family": "silicate glasses and oxynitrides", "design": {"base": "B", "second": "Al", "second_percent": 9, "third": "Si", "third_percent": 18, "fourth": "Ca", "fourth_percent": 20, "nitrogen": 0}, "nominal_atomic_percent": {"Al": 3.61, "B": 21.29, "Ca": 8.03, "O": 59.84, "Si": 7.23}, "method": "One cell of this glass, which learned potentials quenched from the melt and DFT then relaxed. One cell's values scatter about the glass's. Springs kept the hot anions from pairing. So fast a quench leaves more disorder than a real glass has, and the composition may really crystallise or unmix. VASP then calculated the cells in r²SCAN+rVV10 at one k-point, without spin. A cell counts as relaxed if no force is over 0.15 eV/Å. A learned potential proposes how the ions follow a strain or a field, and directions in which it slides are pinned. That can leave one cell's modulus a fifth too high. The moduli are Voigt's averages, an upper bound. Neighbours are counted within 1.32 times the cation's usual distance to its three nearest anions, and their means are over the cations. The mean bond length averages each kind of bond's median. The formation energy is from the elements' crystals and molecules, whose runs had their own cutoff and k-meshes, with no correction. The electrons' responses are plain r²SCAN's. The spectrum is of independent electrons on a finer mesh, with the empty bands raised by HSE06's shift. Tauc's line is fitted where α is 30,000 to 200,000 per cm, and no gap is given where it ends well below the cells' lowest transitions. The index is at 633 nm, from ε∞ in a finite field, with that spectrum's dispersion.", "check_against_measurements": {"summary": "Against measurements on dense films and bulk glasses of oxides and oxynitrides, this method's mean error, and its root-mean-square error in a change, were: density 1% low and 5% (45 cases); Young's modulus 18% low and 21% (29 cases); index 1% high and 3% (34 cases); dielectric constant κ 3% low and 37% (76 cases); Tauc gap 13% low and 23% (31 cases, and 1 with no value). Over amorphous materials of all sorts, they were 1% high and 2% for 50 bond lengths, and 1% high and 13% for 53 coordination numbers. No formation energy or thermal conductivity was compared.", "properties": {"density": {"bar": "met", "least_change_taken_as_resolved": "12%"}, "Young's modulus": {"bar": "missed, with an error in a change of 21% (23% among films), against a bar of 11% and 64% for predicting no change", "least_change_taken_as_resolved": "26%"}, "refractive index": {"bar": "missed, with an error in a change of 4.1% among films, against a bar of 3.5% and 19% for predicting no change", "least_change_taken_as_resolved": "7%"}, "dielectric constant κ": {"bar": "missed, with an error in a change of 37% (45% among films), against a bar of 15% and 90% for predicting no change", "least_change_taken_as_resolved": "57%"}, "Tauc gap": {"bar": "missed, with an error in a change of 23%, against a bar of 9% and 39% for predicting no change", "least_change_taken_as_resolved": "26%"}, "mean bond length": {"bar": "missed, with an error in a change of 2.7% among films, against a bar of 2% and 22% for predicting no change", "least_change_taken_as_resolved": "4%"}, "mean coordination number": {"bar": "missed, with an error in a change of 13% (15% among films), against a bar of 10% and 69% for predicting no change", "least_change_taken_as_resolved": "17%"}}}, "atoms_in_the_cell": {"Al": 3, "B": 21, "Ca": 8, "O": 58, "Si": 7}, "density_g_per_cm3": 2.248, "youngs_modulus_gpa": 46.736, "mean_coordination": 3.923, "mean_bond_length_angstrom": 1.775, "formation_energy_ev_per_atom": -2.829, "bulk_modulus_gpa": 34.167, "shear_modulus_gpa": 18.371, "failures": [], "structure_from_the_learned_potential": {"cubic_cell_side_angstrom": 10.908, "positions_angstrom": {"Al": [[5.529, 7.843, 2.317], [5.349, 6.903, 8.181], [10.643, 8.912, 4.204]], "B": [[10.161, 0.398, 5.427], [8.289, 3.553, 2.81], [1.752, 7.158, 5.231], [9.218, 1.052, 3.007], [8.737, 9.422, 6.312], [0.968, 5.325, 6.585], [8.213, 8.696, 8.604], [9.016, 10.673, 10.796], [4.572, 2.675, 6.984], [10.769, 5.873, 8.711], [5.005, 5.246, 1.81], [2.511, 4.598, 2.005], [3.822, 0.547, 8.162], [8.015, 2.246, 7.191], [6.57, 0.443, 2.731], [10.446, 1.48, 10.07], [5.082, 9.852, 4.308], [3.471, 4.531, 8.3], [4.138, 7.534, 10.744], [8.103, 1.93, 10.424], [4.8, 1.49, 1.661]], "Ca": [[1.215, 2.391, 7.81], [5.833, 9.922, 10.602], [3.494, 4.264, 5.013], [10.024, 3.178, 5.057], [2.364, 0.192, 10.5], [6.857, 4.85, 5.735], [2.282, 10.857, 5.613], [6.08, 10.38, 7.122]], "O": [[7.891, 0.599, 10.746], [4.477, 10.305, 5.374], [7.054, 2.795, 10.481], [4.398, 8.193, 1.014], [1.991, 3.791, 3.005], [8.927, 2.342, 2.549], [4.883, 6.017, 5.118], [8.41, 3.361, 6.732], [8.234, 4.098, 4.038], [7.465, 5.396, 10.325], [5.606, 10.594, 3.302], [3.709, 5.181, 2.316], [6.195, 1.498, 2.003], [2.628, 2.0, 4.71], [6.917, 8.74, 1.864], [6.97, 6.185, 7.879], [1.908, 5.84, 5.672], [5.82, 6.155, 2.35], [7.868, 4.233, 1.698], [2.877, 7.939, 5.217], [5.053, 7.654, 9.743], [0.444, 5.98, 9.946], [7.598, 9.57, 5.715], [10.154, 0.12, 10.157], [5.029, 8.006, 6.837], [2.955, 6.842, 10.558], [7.148, 9.452, 8.835], [9.489, 5.45, 8.538], [4.358, 0.707, 0.699], [7.917, 0.03, 2.764], [9.355, 8.636, 3.104], [7.684, 1.123, 7.609], [2.507, 0.572, 7.849], [9.364, 2.367, 10.112], [4.327, 5.498, 8.071], [5.324, 3.258, 6.07], [0.972, 10.091, 3.765], [9.991, 9.884, 5.603], [8.516, 7.644, 9.461], [1.287, 9.904, 1.059], [9.071, 8.858, 7.516], [0.593, 4.065, 6.443], [8.934, 9.543, 0.617], [10.165, 0.373, 2.228], [1.815, 4.806, 0.878], [0.793, 1.862, 9.907], [4.732, 1.415, 7.483], [0.654, 6.156, 7.621], [2.486, 4.514, 9.262], [4.359, 10.578, 9.012], [5.103, 8.424, 4.047], [5.396, 4.407, 0.795], [1.674, 1.258, 2.26], [0.083, 1.106, 6.177], [4.054, 2.334, 2.474], [9.42, 1.034, 4.451], [3.409, 3.378, 7.482], [0.542, 7.537, 4.834]], "Si": [[1.962, 5.6, 10.376], [4.479, 7.525, 5.398], [6.978, 4.207, 0.375], [0.81, 10.771, 2.264], [8.359, 9.376, 2.12], [8.107, 6.144, 9.055], [2.577, 2.229, 3.139]]}}, "structure_relaxed_by_dft": {"cubic_cell_side_angstrom": 10.899, "positions_angstrom": {"Al": [[5.495, 7.871, 2.323], [5.355, 6.901, 8.181], [10.627, 8.896, 4.208]], "B": [[10.145, 0.389, 5.432], [8.257, 3.554, 2.813], [1.759, 7.155, 5.238], [9.21, 1.047, 2.995], [8.732, 9.392, 6.327], [0.971, 5.318, 6.557], [8.226, 8.678, 8.628], [9.0, 10.654, 10.779], [4.58, 2.681, 6.941], [10.771, 5.868, 8.696], [4.98, 5.262, 1.786], [2.511, 4.564, 2.006], [3.847, 0.559, 8.144], [8.026, 2.232, 7.202], [6.573, 0.468, 2.741], [10.426, 1.476, 10.028], [5.083, 9.886, 4.36], [3.477, 4.53, 8.265], [4.125, 7.532, 10.743], [8.075, 1.923, 10.395], [4.777, 1.479, 1.646]], "Ca": [[1.224, 2.389, 7.757], [5.818, 9.934, 10.605], [3.532, 4.281, 4.964], [9.997, 3.163, 5.033], [2.344, 0.176, 10.446], [6.876, 4.871, 5.751], [2.263, 10.808, 5.635], [6.097, 10.381, 7.154]], "O": [[7.875, 0.59, 10.735], [4.455, 10.287, 5.438], [7.018, 2.783, 10.445], [4.37, 8.214, 1.017], [1.991, 3.767, 3.019], [8.914, 2.35, 2.562], [4.903, 6.041, 5.097], [8.402, 3.347, 6.726], [8.207, 4.105, 4.044], [7.453, 5.373, 10.308], [5.638, 10.688, 3.429], [3.701, 5.162, 2.334], [6.184, 1.474, 1.95], [2.637, 1.968, 4.737], [6.869, 8.799, 1.887], [6.978, 6.201, 7.876], [1.93, 5.831, 5.655], [5.796, 6.189, 2.299], [7.793, 4.205, 1.702], [2.881, 7.946, 5.224], [5.044, 7.646, 9.741], [0.456, 5.971, 9.931], [7.584, 9.522, 5.736], [10.137, 0.11, 10.132], [5.033, 8.006, 6.844], [2.954, 6.817, 10.566], [7.161, 9.433, 8.862], [9.488, 5.444, 8.519], [4.311, 0.693, 0.695], [7.927, 0.047, 2.761], [9.331, 8.626, 3.115], [7.712, 1.106, 7.629], [2.53, 0.587, 7.831], [9.338, 2.359, 10.079], [4.35, 5.49, 8.047], [5.334, 3.261, 6.021], [0.955, 10.075, 3.758], [9.974, 9.866, 5.607], [8.534, 7.623, 9.48], [1.301, 9.892, 1.045], [9.081, 8.843, 7.533], [0.573, 4.065, 6.405], [8.919, 9.529, 0.623], [10.166, 0.38, 2.207], [1.838, 4.745, 0.859], [0.785, 1.856, 9.848], [4.759, 1.44, 7.484], [0.664, 6.15, 7.598], [2.494, 4.508, 9.23], [4.386, 10.567, 8.984], [5.097, 8.459, 4.05], [5.351, 4.417, 0.76], [1.676, 1.247, 2.279], [0.075, 1.093, 6.193], [4.055, 2.319, 2.49], [9.425, 1.024, 4.444], [3.41, 3.388, 7.428], [0.535, 7.54, 4.877]], "Si": [[1.966, 5.573, 10.366], [4.49, 7.546, 5.396], [6.936, 4.192, 0.36], [0.815, 10.753, 2.253], [8.342, 9.375, 2.126], [8.112, 6.131, 9.057], [2.578, 2.207, 3.164]]}}, "run_times": ["melt and quench on the learned potential PET-MAD-S 1.6 (with VASP's single points, to correct its pressure), 6 runs (97 to 102 atoms): 7,643 to 9,325 s each on 4 vCPUs (AMD EPYC).", "r²SCAN+rVV10 relaxation in VASP, 6 runs (97 to 102 atoms): 297 to 2,097 s each on 16 vCPUs (AMD EPYC, Intel Xeon).", "r²SCAN response to a field in VASP, 4 runs (97 to 102 atoms): 864 to 1,399 s each on 16 vCPUs (AMD EPYC, Intel Xeon).", "r²SCAN+rVV10 force constants in VASP, 4 runs (97 to 102 atoms): 444 to 633 s each on 16 vCPUs (AMD EPYC, Intel Xeon).", "r²SCAN+rVV10 elastic constants in VASP, 6 runs (97 to 102 atoms): 593 to 1,195 s each on 16 vCPUs (AMD EPYC, Intel Xeon).", "HSE06 levels in VASP, 4 runs (97 to 102 atoms): 89 to 189 s each on 16 vCPUs (AMD EPYC, Intel Xeon).", "r²SCAN optical spectrum in VASP, 4 runs (97 to 102 atoms): 472 to 707 s each on 16 vCPUs (AMD EPYC)."]}